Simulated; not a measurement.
{"formula": "Y2PtAg3", "space_group": "Pmm2", "property": "optical response and colour of a metal", "method": {"name": "r²SCAN", "program": "dft", "known_error": "In our tests on 21 metals, its reflectance near 633 nm missed the measured one by 4 percentage points in the median, but by 19 to 28 in copper, TiN and AuAl₂, and in an earlier test by 38 in VN."}, "notes": ["The spectrum is that of independent particles, without local fields or spin–orbit coupling. The free electrons' damping isn't calculated, but taken as 0.1 eV. The transitions between bands are smeared by 0.1 eV, and their lifetimes, which would smooth peaks and dips, are left out.", "A reflectance is a flat surface's at normal incidence, and the colour is that of its mirror reflection in daylight. They and ε are means over polarisations. The film is free-standing and has that mean ε, and the sunlight is AM1.5G. The sphere is far smaller than the wavelength, and a value for a range is a mean over photon energy.", "r²SCAN puts the filled d bands of Ag too high, so any transitions from them begin too low, in a true metal by some tenths of an eV.", "The lowest plasmon is taken as the first energy at which ε₁ rises through zero with an ε₂ under 2, or under 5 if that zero is sharp. The strongest peak of energy loss can lie far higher. Over 8 eV ε₁ often grazes zero, so the plasmon can be many eV wide, and another zero could have counted. Its energy hasn't been tested against measurement."], "caution": "The crystal's structure or ground state is in some doubt; see the notes after the results.", "values": {"unscreened_plasma_energy_of_free_electrons_eV": 4.66, "least_unscreened_plasma_energy_over_polarisations_eV": 3.76, "polarisation_of_plasmon_and_onset": "along b", "lowest_plasmon_eV": 10.54, "interband_onset_eV": null, "reflectance_percent": {"450 nm": 42, "550 nm": 57, "633 nm": 66, "650 nm": 67}, "permittivity_at_633_nm": {"ε1": -8.8, "ε2": 11}, "interband_ε2": {"0.5 eV": 64, "0.75 eV": 48, "1 eV": 35, "1.25 eV": 24, "1.5 eV": 19, "2 eV": 11, "3 eV": 6.9, "5 eV": 5.1}, "plasmonic_quality_−ε1/ε2_at_633_nm": 0.77, "colour_CIELAB": {"L*": 81, "a*": 2, "b*": 16, "C*": 16}, "sunlight_absorbed_by_an_opaque_piece_percent": 35, "daylight_through_a_10_nm_film_percent": 41, "width_of_hyperbolic_range_eV": 0.0, "absorption_of_a_small_sphere_in_water_um2_per_um3": {"400 to 700 nm": 30, "700 to 1350 nm": 4.7}, "mean_interband_ε2_from_800_to_2500_nm": 36}, "structure": {"cell": {"a": 3.455, "b": 4.691, "c": 8.028}, "sites": [["Y", "1a", 0, 0, 0], ["Y", "1b", 0, 0.5, 0.4364], ["Pt", "1c", 0.5, 0, 0.2979], ["Ag", "1c", 0.5, 0, 0.6352], ["Ag", "1d", 0.5, 0.5, 0.1222], ["Ag", "1d", 0.5, 0.5, 0.7904]], "relaxed_in": "r²SCAN", "starting_structure": "a guess, made by putting other elements into a known structure and scaling its cell"}, "ground_state": {"method": "r²SCAN", "program": "dft", "energy_above_hull_meV_per_atom": 127, "magnetic_order": "none"}, "notes_on_the_results": {"notes": ["The free electrons' plasma energy is 4.66 eV (3.8 along a, 5.5 along b and 4.6 along c). The plasmon is given for light polarised along b, where the crystal conducts best. That polarisation's ε₁ first rises through zero at 2.83 eV, but with an ε₂ of 6.1 that is too damped to count as a plasmon. The lowest zero that is sharp, or has little loss, is the plasmon at 10.54 eV.", "Up to 8 eV, the mean ε₂ of the transitions between bands has local peaks of 8.4 at 3.4 eV and 6.7 at 5.6 eV. For light polarised along b, the ε₂ of the transitions between bands is already over 1 at 0.3 eV, the lowest energy that is looked at, so no onset is given. A clear window, in which it stays under 1 just above the plasmon, is looked for only where the plasmon lies under 5 eV.", "At 633 nm, depending on the polarisation, it reflects 62% along a, 66% along b and 70% along c, a contrast of 9 points by the unrounded values.", "Between 0.5 and 5 eV, a small sphere of it in water absorbs with its most prominent peak at 4.72 eV, where its cross-section for each volume is 73 μm² per μm³ and ε is −0.68 + 4.4i for the polarisation that absorbs most. The sphere's plasmon needs ε₁ near −3.5 and a small ε₂.", "From 2.82 eV to 3.53 eV, ε₁ is negative for one polarisation and positive for another, and that is the widest of several such stretches. But to count as hyperbolic it has to be larger in size than ε₂ in both, and no such range is 0.05 eV wide. Within that stretch it comes nearest at 3.21 eV, where ε is −1.6 + 6.9i along a, 1.7 + 7.1i along b and 0.83 + 8.7i along c.", "The remaining notes are on the crystal's structure and ground state.", "The crystal's relaxation moved far from the starting structure."]}, "run_times": {"this_property": ["r²SCAN single point with independent-particle optics (6 atoms, 448 k-points, 224-point k-mesh for the optics, 103 bands, k·p interpolation between the k-points): 80 s on 4 vCPUs (AMD EPYC)."]}}